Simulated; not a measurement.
{"formula": "HfPt9In2", "space_group": "P4/mmm", "property": "optical response and colour of a metal", "method": {"name": "r²SCAN", "program": "dft", "known_error": "In our tests on 21 metals, its reflectance near 633 nm missed the measured one by 4 percentage points in the median, but by 19 to 28 in copper, TiN and AuAl₂, and in an earlier test by 38 in VN."}, "notes": ["The spectrum is that of independent particles, without local fields or spin–orbit coupling. The free electrons' damping isn't calculated, but taken as 0.1 eV. The transitions between bands are smeared by 0.1 eV, and their lifetimes, which would smooth peaks and dips, are left out.", "A reflectance is a flat surface's at normal incidence, and the colour is that of its mirror reflection in daylight. They and ε are means over polarisations. The film is free-standing and has that mean ε, and the sunlight is AM1.5G. The sphere is far smaller than the wavelength, and a value for a range is a mean over photon energy.", "The lowest plasmon is taken as the first energy at which ε₁ rises through zero with an ε₂ under 2, or under 5 if that zero is sharp. The strongest peak of energy loss can lie far higher. Over 8 eV ε₁ often grazes zero, so the plasmon can be many eV wide, and another zero could have counted. Its energy hasn't been tested against measurement."], "structure": {"cell": {"a": 4.015, "c": 12.01}, "sites": [["Hf", "1a", 0, 0, 0], ["Pt", "1c", 0.5, 0.5, 0], ["Pt", "2e", 0, 0.5, 0.5], ["Pt", "2h", 0.5, 0.5, 0.3323], ["Pt", "4i", 0, 0.5, 0.1631], ["In", "2g", 0, 0, 0.3349]], "relaxed_in": "r²SCAN", "starting_structure": "a calculated one from the Alexandria database"}, "values": {"unscreened_plasma_energy_of_free_electrons_eV": 3.63, "least_unscreened_plasma_energy_over_polarisations_eV": 3.45, "polarisation_of_plasmon_and_onset": "none, as they are those of the mean ε", "lowest_plasmon_eV": 23.17, "interband_onset_eV": null, "reflectance_percent": {"450 nm": 63, "550 nm": 62, "633 nm": 62, "650 nm": 61}, "permittivity_at_633_nm": {"ε1": 9.7, "ε2": 42}, "interband_ε2": {"0.5 eV": 28, "0.75 eV": 41, "1 eV": 31, "1.25 eV": 23, "1.5 eV": 26, "2 eV": 42, "3 eV": 16, "5 eV": 8.4}, "colour_CIELAB": {"L*": 83, "a*": -1, "b*": -1, "C*": 1}, "sunlight_absorbed_by_an_opaque_piece_percent": 41, "daylight_through_a_10_nm_film_percent": 11, "width_of_hyperbolic_range_eV": 0.0, "absorption_of_a_small_sphere_in_water_um2_per_um3": {"400 to 700 nm": 10, "700 to 1350 nm": 3.5}, "mean_interband_ε2_from_800_to_2500_nm": 30}, "ground_state": {"method": "r²SCAN", "program": "dft", "energy_above_hull_meV_per_atom": 0, "magnetic_order": "none"}, "notes_on_the_results": {"notes": ["The free electrons' plasma energy is 3.63 eV (3.7 across c and 3.4 along c). The mean ε₁ first rises through zero at 0.56 eV, but with an ε₂ of 37 that is too damped to count as a plasmon. The lowest zero that is sharp, or has little loss, is the plasmon at 23.17 eV.", "Up to 8 eV, the mean ε₂ of the transitions between bands has local peaks of 42 at 0.8 eV and 42 at 2.0 eV. It is already over 1 at 0.3 eV, the lowest energy that is looked at, so no onset is given. A clear window, in which it stays under 1 just above the plasmon, is looked for only where the plasmon lies under 5 eV.", "At 633 nm, depending on the polarisation, it reflects 64% across c and 59% along c, a contrast of 4 points by the unrounded values.", "The absorption of a small sphere of it in water has no strong, clear peak between 0.5 and 5 eV, but rises to 62 μm² per μm³ by 5 eV. The sphere's plasmon needs ε₁ near −3.5 and a small ε₂.", "From 4.11 eV to 4.34 eV, ε₁ is negative for one polarisation and positive for another, and that is the widest of several such stretches. But to count as hyperbolic it has to be larger in size than ε₂ in both, and no such range is 0.05 eV wide. Within that stretch it comes nearest at 4.24 eV, where ε is −2.1 + 9.2i across c and 0.32 + 11i along c."]}, "run_times": {"this_property": ["r²SCAN single point with independent-particle optics (12 atoms, 324 k-points, 162-point k-mesh for the optics, 217 bands, k·p interpolation between the k-points): 3.2 min on 4 vCPUs (AMD EPYC)."]}}